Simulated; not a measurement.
{"formula": "Ba3Sb2P", "space_group": "P-62m", "property": "spin–orbit splittings at the band edges", "method": {"name": "r²SCAN with spin–orbit coupling", "program": "dft", "known_error": "In our tests on 11 semiconductors with no atom heavier than tellurium, r²SCAN's split-off energies were typically 5% under the measured ones (in Carrier and Wei, arXiv:cond-mat/0403409), while its gaps are usually too narrow, and its spin splittings have had only one test against measurement (Sakano et al., arXiv:1205.3005)."}, "notes": ["The bands, and so the gap, were made self-consistent with spin–orbit coupling, with no atom moved.", "The remaining notes are on the crystal's structure and ground state.", "Without spin–orbit coupling, a narrow gap in r²SCAN+rVV10 of a compound of Sb, Te, Hg or Tl can be too wide as well as too narrow.", "With spin–orbit coupling a gap in r²SCAN+rVV10 is usually too narrow, so it needn't be nearer the real one than the gap without."], "structure": {"cell": {"a": 8.974, "c": 6.753}, "sites": [["Ba", "3f", 0.2897, 0, 0], ["Ba", "3g", 0.6623, 0, 0.5], ["Sb", "4h", "1/3", "2/3", 0.2134], ["P", "2e", 0, 0, 0.3303]], "relaxed_in": "r²SCAN+rVV10", "starting_structure": "a calculated one from the Open Quantum Materials Database"}, "values": {"r²SCAN_gap_without_the_coupling_eV": 0.53, "r²SCAN_gap_with_the_coupling_eV": 0.39, "valence_top_at": "Γ", "conduction_bottom_at": "A", "valence_spin_splitting_meV": 0, "valence_spin_splitting_coefficient_α_eV_Å": 0.06, "conduction_spin_splitting_meV": 0, "conduction_spin_splitting_coefficient_α_eV_Å": "under 0.05"}, "ground_state": {"method": "r²SCAN+rVV10", "program": "dft", "energy_above_hull_meV_per_atom": 28, "magnetic_order": "none"}, "notes_on_the_results": {"notes": ["Without the coupling, neither edge is a threefold level that lies clear of the other bands, so no split-off energy is given.", "Spins at the valence edge: the band's two branches lie within 1 meV of each other. Near Γ they part by 2αk, with a linear coefficient α of 0.06 eV Å along [0 0 1] and next to nothing across it. The two branches carry next to no spin.", "Spins at the conduction edge: the band's two branches lie within 1 meV of each other. Near A they have no splitting that is linear in k, or one with a coefficient under 0.05 eV Å."]}, "run_times": {"this_property": ["r²SCAN single point, 2 runs (12 atoms): 12 s (36 k-points) and 23 s (150 k-points) on 4 vCPUs (AMD EPYC).", "r²SCAN single point with band energies (12 atoms, 80 k-points, bands at 35 k-points): 14 s on 16 vCPUs (AMD EPYC).", "r²SCAN single point with band energies (12 atoms, 80 k-points, bands at 6 k-points): 18 s on 4 vCPUs (AMD EPYC).", "r²SCAN+SOC single point with band energies (12 atoms, 36 k-points, with a search for the band edges over many further k-points): 67 s on 16 vCPUs (AMD EPYC).", "Together these used 25 vCPU-minutes."]}}